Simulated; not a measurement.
{"formula": "KAgHfTe2Se", "space_group": "P2_1/m", "property": "point defect", "of": {"defect": "interstitial H"}, "method": {"name": "r²SCAN+rVV10 supercell at one k-point, searched from several starting structures in PBEsol, corrected for its size, and set against HSE06's band edges", "program": "VASP 6.6.1, with our DFT code for the band edges and the permittivity, and pydefect 0.10.1 for the correction", "known_error": "Hydrogen's levels were 0.07 eV from measured ones on average in eight semiconductors; formation energies were 0.5 eV off for Schottky and Frenkel pairs, nearly all in halides, and a like calculation of neutral oxygen vacancies was 0.8 eV off."}, "notes": ["Charges from +1 to −1 were calculated, in a supercell of 48 atoms whose images lie 10.9 Å apart. There, at one mean-value k-point, away from Γ, VASP relaxed eleven defect structures with PBEsol, and then, with r²SCAN+rVV10, the best at each charge that the defect held. A relaxation stops, often at its first step in the second functional, once it is predicted to gain under 4 meV more in the first or 8 meV in the second, and that gain is counted. One that runs out of steps may have up to 50 meV left. The size correction (after Kumagai and Oba) uses a static permittivity of 9 to 25 by axis, from our DFT code's perturbation theory with r²SCAN. That functional gives this crystal a direct gap of only 0.35 eV, so the permittivity is a rough one, from a coarse k-mesh that avoids the points of high symmetry.", "H₂ is taken as no richer than at 1000 K and 1 bar, and all else is at 0 K.", "Only its likeliest places were calculated, so a lower one may have been missed. Only the nearest neighbours are listed, so longer bonds may be left out.", "The remaining notes are on the crystal's structure and ground state.", "r²SCAN+rVV10 puts Cu's and Ag's filled d levels too high, so such a compound's gap is typically 0.6 to 1.1 eV too narrow, and can close."], "values": {"host_band_gap_eV": 0.62, "stable_charges": [1, -1], "transition_levels": [{"charges": "+1/-1", "above_valence_band_eV": 0.26, "below_conduction_band_eV": 0.36}], "formation_energy_with_fermi_level_at_valence_band_top_eV": {"+1": 1.43, "-1": 1.94}, "formation_energy_with_fermi_level_in_mid_gap_eV": 1.63, "growth_for_these_energies": {"favours_the_defect": "most", "chemical_potentials_from_elements_at_0_K_eV": {"H": -0.71}, "in_equilibrium_with": ["H₂ gas at 1000 K and 1 bar"]}}, "structure": {"cell": {"a": 8.557, "b": 4.096, "c": 10.297, "beta": 109.94}, "sites": [["K", "2e", 0.2404, 0.25, 0.2254], ["Ag", "2e", 0.4261, 0.25, 0.8989], ["Hf", "2e", 0.8219, 0.25, 0.3454], ["Te", "2e", 0.4067, 0.25, 0.6268], ["Te", "2e", 0.7803, 0.25, 0.0597], ["Se", "2e", 0.9594, 0.25, 0.627]], "relaxed_in": "r²SCAN+rVV10", "starting_structure": "a calculated one from the Open Quantum Materials Database"}, "ground_state": {"method": "r²SCAN+rVV10", "program": "our DFT code", "energy_above_hull_meV_per_atom": 0, "magnetic_order": "none"}, "notes_on_the_results": {"notes": ["Aligned by the mean electrostatic potential, HSE06's valence-band top lies 0.20 eV below r²SCAN+rVV10's, and its conduction-band bottom 0.16 eV above r²SCAN+rVV10's, whose gap is 0.27 eV with the supercell's settings. These values leave out spin–orbit coupling, which narrows the ground state's gap by 0.04 eV. Unless it is said below, a deep level stays put while those edges move, so its depth changes by that edge's shift.", "The level (+1/−1) takes more than one electron at once (negative U), and there the charge 0 lies 0.23 eV higher by a hydrogen-like estimate.", "At a charge of +1, it has 1 Te at 1.80 Å. At a charge of −1, it has 1 Hf at 1.83 Å."]}, "run_times": {"this_property": ["Our DFT code, r²SCAN single point, 2 runs (12 atoms): 18 s (32 k-points) and 43 s (120 k-points) on 4 vCPUs (Intel Xeon).", "Our DFT code, r²SCAN single point with band energies, 2 runs (12 atoms, 72 k-points): 15 s (bands at 120 k-points) and 21 s (bands at 37 k-points) on 16 vCPUs.", "Our DFT code, r²SCAN single point with band energies (12 atoms, 70 k-points, bands at 4 k-points): 27 s on 4 vCPUs (Intel Xeon).", "Our DFT code, HSE06 single point with band energies, 2 runs (12 atoms, 48 k-points): 6.0 min (bands at 3 k-points) and 6.5 min (bands at 5 k-points) on 16 vCPUs (Intel Xeon).", "Our DFT code, HSE06 single point (12 atoms, 48 k-points): 2.9 min on 16 vCPUs (Intel Xeon).", "Our DFT code, r²SCAN DFPT permittivity and Born charges with their ground state (12 atoms, 30 k-points): 5.8 min on 16 vCPUs (Intel Xeon).", "Our DFT code, r²SCAN DFPT Γ-point phonons with their ground state (12 atoms, 30 k-points): 23 min on 16 vCPUs (Intel Xeon).", "pydefect, finite-size charge corrections, 11 runs: 2 to 3 s each on 4 vCPUs, summing to 29 s.", "Its runs, timed or not, include those on the perfect crystal, and any on an element, but not those behind its hull of competing phases."]}}